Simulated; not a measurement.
{"fragment": "AlH3I", "formula": "AlH3I", "face": "Al₃Sc(111)", "about": "Part of a network of reactions for the thermal atomic layer deposition of Al3Sc on itself. The slab was cut from the crystal at rev-vdW-DF2's lattice (a = 4.094 Å), and is 7.3 Å thick, with its lowest 50% of atoms held and Al and Sc outermost. In rev-vdW-DF2 it had the lowest surface energy of 9 endings of 5 low-index faces that aren't polar, each in its smallest cell, at chemical potentials midway between those of the film's equilibria with its two neighbouring solids. In rev-vdW-DF2's tests of this slab with Cl, CO and an adatom, a finer k-mesh than the energies' moved an energy of adsorption by up to 0.03 eV (2.3%), a wider cell (where the site was the same) by 0.04 eV (2.8%), and more held layers by 0.11 eV (7.6%), where the percentages are of those energies' mean size.", "method": "Plane-wave PAW DFT. rev-vdW-DF2 made the structures and vibrations, from starts that learned potentials proposed, and r²SCAN+rVV10, optB88-vdW and RPBE are single points on those structures. optB88-vdW is close kin to rev-vdW-DF2, so their agreement shows little, and RPBE has no dispersion, so it binds large fragments too weakly. A star marks what is adsorbed. Each fragment is alone in its cell on a clean face, where a film that grows is crowded and rough. Energies are electronic, with no zero-point energy unless they say so. The slab is Al48Sc16, with its lowest 32 atoms held, in a cell of 1.16 nm² by 25 Å, with a dipole correction. Its k-mesh is 2×2 shifted for structures and 3×3 shifted for energies, which are extrapolated from a Gaussian smearing of 0.2 eV. Each energy had a search for lower electronic states. rev-vdW-DF2's also tested for a magnet, and the other methods have spin only where it found one. Free molecules and solids were relaxed in rev-vdW-DF2 too, in cells and meshes of their own, and each method has one cutoff for them and the slab. Atoms count as bonded within 1.22 times the sum of their covalent radii plus 0.1 Å, and hollows of different stacking aren't told apart. Wavenumbers are with the slab held still, so by the reduced mass the stretch of a bond to one of its atoms is too low, by up to about half where that atom is much the lighter.", "search": "The learned potential PET-MAD relaxed 40 starts, which were made by docking it at random sites. It then tried 16 changes to the lowest. Another learned potential relaxed 96 more starts. DFT relaxed 9 of the proposed structures. Its state came from none of those searches' starts, but from a second search or a saddle's descent.", "known_errors": ["Against 9 binding energies of H, O and small molecules on Ru, Rh and Ir, derived from measurements, the mean absolute error was 0.33 eV (29% of the mean size) in rev-vdW-DF2, 0.49 (43%) in r²SCAN+rVV10, 0.33 (29%) in optB88-vdW and 0.29 (25%) in RPBE. In rev-vdW-DF2, all of them were too strong. RPBE's error is mostly that of NH₃ and two alkanes, which it binds too weakly or not at all. In rev-vdW-DF2, 7 differences between them of over 0.2 eV (0.61 on average) were 25% off, and 100% had the right sign. So rev-vdW-DF2 missed our pass mark (0.2 eV and 25%, with differences under 50% off and 85% right in sign). Trends between faces are barely tested. No measured case had a halogen, a precursor or a large ligand, or was on Mo or a compound.", "In all 26 whole reactions that were checked against tabulated enthalpies (of metal halides, carbonyls and RuO₄), all four methods put the way from the gaseous precursor to the film too far uphill, by a mean 1.6 to 1.9 eV a molecule (47% to 57% of the mean size). Their spread doesn't show this error, and how it's shared among the steps is unknown.", "A random 75 early fragments were searched again, about three times as hard and from another seed. In rev-vdW-DF2 that found a state over 0.1 eV lower (3% of a mean formation energy) in 6 of them, by at most 0.8 eV. The larger ones among them had had about 50 to 65 starts on PET-MAD, where later ones have 112."], "first_starts_that_became_something_else_on_PET-MAD": {"AlH3* + I*": 14, "AlH2I* + H*": 13, "AlH2* + H* + I*": 2, "AlH* + 2 H* + I*": 1, "others": 1}, "formation_energy_eV": {"reaction": "Al(solid) + HI(g) + H2(g) → AlH3I*", "rev-vdW-DF2": -1.81, "r²SCAN+rVV10": -1.97, "optB88-vdW": -2.01, "RPBE": -1.25, "range": "0.76 eV, 43% of their mean size (0.20 eV without RPBE)", "signs": "agree"}, "in_rev-vdW-DF2": {"bonded": "Al to 2 Al and 1 Sc; H to 1 Sc; H to 1 Al (×2)", "bonds_to_the_slab_Å": {"Al1–Al(s)": [2.77, 2.8], "Al1–Sc(s)": [2.99], "H2–Sc(s)": [2.02], "H3–Al(s)": [1.79], "H4–Al(s)": [1.78]}, "own_bonds_Å": {"Al1–H2": 1.66, "Al1–H3": 1.73, "Al1–H4": 1.74, "Al1–I5": 2.5}, "bader_charge_e": -1.09, "bader_charges_e": {"Al1": 2.09, "H2": -0.76, "H3": -0.85, "H4": -0.87, "I5": -0.7}, "work_function_eV": {"clean": 4.43, "with_it": 4.99}, "d_band_centre_of_the_bonded_atoms_when_clean_eV": 1.95, "largest_move_of_a_slab_atom_Å": 0.13, "wavenumbers_cm-1": "12 23 66 165 177 345 377 442 564 1025 1099 1117 1195 1312 1543", "poses_and_their_eV_above_it_on_the_structures_mesh": [["Al to 2 Al and 1 Sc; H to 1 Sc; H to 1 Al (×2)", 0.0], ["Al to 3 Al; H to 1 Sc; H to 1 Al and 1 Sc (×2)", 0.25]], "structure_Å": "Al1 0.00 0.00 2.22; H2 -1.34 -0.90 1.81; H3 1.54 -0.62 1.75; H4 0.33 1.63 1.70; I5 0.06 0.17 4.71; Sc(s) -1.50 -0.92 -0.20; Al(s) 1.41 -1.00 0.01; Al(s) -0.13 1.64 -0.01"}, "doubts": ["Some of these results are doubtful; see the notes after them."], "notes_on_the_results": {"doubts": ["It has a pose 0.51 eV lower in rev-vdW-DF2 that counts as broken, though its Al–I distance is only 3.46 Å, so its energy depends on where a bond is taken to end.", "In DFT 7 of its 9 starts didn't stay whole, and the lowest of those became AlH2* + H* + I*, so this minimum may be a high and short-lived one, whose energy is no guide to how strongly the face binds it."]}, "run_times": ["a search for a fragment's poses with the learned potential PET-MAD (69 atoms): 301 s on 16 vCPUs (AMD EPYC).", "relaxations with a learned potential, and not DFT (69 atoms): 18 s on one shared H100.", "rev-vdW-DF2 relaxation of a slab, 10 runs (64 to 69 atoms): 17 to 206 s each on 16 vCPUs (AMD EPYC).", "rev-vdW-DF2 single point on a slab, with a search for lower electronic states, 3 runs (64 to 69 atoms): 14 to 132 s each on 16 vCPUs (AMD EPYC).", "r²SCAN+rVV10 single point on a slab, with a search for lower electronic states, 2 runs (64 to 69 atoms): 59 to 80 s each on 16 vCPUs (AMD EPYC).", "optB88-vdW single point on a slab, with a search for lower electronic states, 2 runs (64 to 69 atoms): 23 to 28 s each on 16 vCPUs (AMD EPYC).", "RPBE single point on a slab, with a search for lower electronic states, 2 runs (64 to 69 atoms): 12 to 31 s each on 16 vCPUs (AMD EPYC).", "rev-vdW-DF2 force constants of an adsorbate by finite differences in the DFT code (69 atoms): 214 s on 16 vCPUs (AMD EPYC)."]}